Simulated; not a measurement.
{"formula": "Ca2NiSn6", "space_group": "Amm2", "property": "surface energy and work function", "of": {"face": "(1 0 0)", "terminations": ["half a plane of Ca2Sn2, with NiSn4 at 2.23 Å beneath it as cut", "half a plane of Ca2Sn2, with NiSn4 at 2.23 Å beneath it as cut"]}, "method": {"name": "r²SCAN on a slab", "program": "dft", "known_error": "In our r²SCAN tests, work functions were 0.2 eV too low on average and up to 0.7 (37 faces of 16 crystals), and five elements' mean surface energies within 21% of measurement; compounds' are untested."}, "notes": ["The slab has no spin, so any moment that Ni would take up at the face is left out.", "The surface stress is rough: in our test on one face of a metal, it went from 0.8 to 1.9 N/m with the mesh and the thickness.", "The cut leaves half of one plane on each side, and a face that ends in a whole plane can have very different values.", "The cut breaks 15.2 Ca–Sn (3.28 to 3.66 Å), 9.5 Sn–Sn (2.89 to 3.14 Å), 3.8 Ca–Ni (3.43 Å) and 1.9 Ni–Sn (2.55 Å) bonds per nm², for the two new faces together.", "The slab's two sides end in the same planes, but their atoms may lie differently, so its energy and stress are their means, and any pair of numbers has one for each.", "The slab is bare and stoichiometric. A learned potential (PET-OMat) chose its cut and starting positions, from which r²SCAN relaxed it, with its middle held. A reconstruction may have been missed, and no other thickness was tried.", "The values leave out spin–orbit coupling.", "The remaining notes are on the crystal's structure and ground state.", "r²SCAN puts grey tin, the reference for Sn, about 0.1 eV per atom too far below white tin, the metal (against the real difference in Mehl et al., arXiv:2010.07168). So a metal's formation energy can be about 0.1 eV too high for each Sn atom, as our fit to measured intermetallics also finds, with a wide scatter. That changes its energy above the hull only where elemental Sn is a competing phase."], "caution": "Some of these results are doubtful; see the notes after them.", "values": {"mean_surface_energy_J_per_m2": 0.82, "work_function_eV": [2.99, 3.18], "mean_tensile_surface_stress_averaged_over_directions_N_per_m": 0.6, "outer_atoms_move_out_from_slab_middle_A": [{"Ca": 0.1, "Sn": -0.61}, {"Ca": -0.46, "Sn": -0.49}]}, "structure": {"cell": {"a": 4.456, "b": 4.415, "c": 23.9}, "sites": [["Ca", "2a", 0, 0, 0], ["Ca", "2a", 0, 0, 0.3387], ["Ni", "2b", 0.5, 0, 0.5576], ["Sn", "2a", 0, 0, 0.6097], ["Sn", "2a", 0, 0, 0.7307], ["Sn", "2b", 0.5, 0, 0.1102], ["Sn", "2b", 0.5, 0, 0.2319], ["Sn", "2b", 0.5, 0, 0.454], ["Sn", "2b", 0.5, 0, 0.8785]], "relaxed_in": "r²SCAN", "starting_structure": "a calculated one from the Alexandria database", "slab": {"atoms": 27, "thickness_A": 13.4, "surface_cell": {"a": 4.41, "b": 12.15, "gamma": 100.5}}}, "ground_state": {"method": "r²SCAN", "program": "dft", "energy_above_hull_meV_per_atom": 42, "magnetic_order": "none"}, "notes_on_the_results": {"notes": ["Relaxing forms new Sn–Sn bonds of 3.12 Å in place of severed ones.", "It moves Sn atoms by up to 1.1 Å, so the values are of a face that has rearranged, and may no longer end as it was cut.", "Another cut of this face gives 0.76 J/m², as the mean of its two sides."]}, "run_times": {"this_property": ["The learned potential PET-OMat, first guess at the structure, which DFT may not use (9 atoms): 8 s on 4 vCPUs (AMD EPYC).", "The learned potential PET-OMat, screening and relaxations of candidate slabs, 3 runs (at most 112 atoms): from 33 s (1 face) to 4.9 min (14 faces) on 16 vCPUs (AMD EPYC), summing to 6.5 min.", "r²SCAN relaxation in a fixed cell, 5 runs (cell with vacuum): from 11 s (9 atoms, 81 k-points, 5 steps) to 5.7 min (54 atoms, 18 k-points, 8 steps) on 16 vCPUs, summing to 13 min.", "r²SCAN single point (9 atoms, 169 k-points, cell with vacuum): 37 s on 4 vCPUs (AMD EPYC).", "r²SCAN single point, 8 runs: from 24 s (9 atoms, 1,014 k-points) to 4.9 min (54 atoms, 39 k-points, cell with vacuum) on 16 vCPUs, summing to 13 min.", "Together these used 8.6 vCPU-hours.", "These runs were for 5 cuts of its faces together."]}}